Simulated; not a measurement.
{"formula": "Ba2(PO4)I", "space_group": "P2_1/c", "property": "infrared spectrum", "method": {"name": "r²SCAN, from the harmonic vibrations at Γ and the Born charges", "program": "dft", "known_error": "In our tests of r²SCAN on 200 measured infrared and Raman lines of 41 crystals, half of the frequencies were within 1.6% and nine in ten within 7%, soft ones worst, but no intensity was compared with a measurement."}, "notes": ["By symmetry, the optical modes are 24Ag + 24Bg, seen in Raman spectra alone; and 23Au + 22Bu, seen in infrared spectra alone.", "Only a few kinds of bond are examined in naming a mode's motion, so it may also stretch others.", "The lines are at their harmonic, transverse frequencies. Stability away from Γ wasn't calculated. Intensities are areas, averaged over directions and for a mole of the formula as it's written. A relative one has the largest as 100, and is null where symmetry forbids the line. Brackets give the direction of the field that is absorbed. Only the main shares of the kinetic energy are given.", "The values leave out spin–orbit coupling.", "The remaining notes are on the crystal's structure and ground state.", "The gap in r²SCAN is typically 20 to 30% too narrow, by our tests.", "With spin–orbit coupling a gap in r²SCAN is usually too narrow, so it needn't be nearer the real one than the gap without."], "caution": "Some of these results are doubtful; see the notes after them.", "values": {"infrared_active_lines": 45, "strongest_line_cm-1": 1051, "its_intensity_km_per_mol": 869, "total_intensity_km_per_mol": 3991, "highest_polar_longitudinal_frequency_cm-1": 1096, "lines": [{"frequency_cm-1": 37, "symmetry": "Ag", "relative_intensity": null, "raman_active": true, "kinetic_energy": "I 92%"}, {"frequency_cm-1": 40, "symmetry": "Au (∥ b)", "relative_intensity": 0, "raman_active": false, "kinetic_energy": "I 85%"}, {"frequency_cm-1": 44, "symmetry": "Au (∥ b)", "relative_intensity": 0, "raman_active": false, "kinetic_energy": "I 85%"}, {"frequency_cm-1": 49, "symmetry": "Bu (⊥ b)", "relative_intensity": 0, "raman_active": false, "kinetic_energy": "I 73%, Ba 19%"}, {"frequency_cm-1": 49, "symmetry": "Ag", "relative_intensity": null, "raman_active": true, "kinetic_energy": "I 61%, Ba 33%"}, {"frequency_cm-1": 51, "symmetry": "Bg", "relative_intensity": null, "raman_active": true, "kinetic_energy": "I 69%, Ba 24%"}, {"frequency_cm-1": 53, "symmetry": "Bg", "relative_intensity": null, "raman_active": true, "kinetic_energy": "I 96%"}, {"frequency_cm-1": 57, "symmetry": "Ag", "relative_intensity": null, "raman_active": true, "kinetic_energy": "I 50%, Ba 38%"}, {"frequency_cm-1": 57, "symmetry": "Bu (⊥ b)", "relative_intensity": 0, "raman_active": false, "kinetic_energy": "I 88%"}, {"frequency_cm-1": 62, "symmetry": "Bg", "relative_intensity": null, "raman_active": true, "kinetic_energy": "I 74%, Ba 24%"}, {"frequency_cm-1": 69, "symmetry": "Au (∥ b)", "relative_intensity": 0, "raman_active": false, "kinetic_energy": "I 87%"}, {"frequency_cm-1": 70, "symmetry": "Ag", "relative_intensity": null, "raman_active": true, "kinetic_energy": "I 72%, Ba 23%"}, {"frequency_cm-1": 74, "symmetry": "Bu (⊥ b)", "relative_intensity": 3, "raman_active": false, "kinetic_energy": "Ba 53%, I 43%"}, {"frequency_cm-1": 74, "symmetry": "Ag", "relative_intensity": null, "raman_active": true, "kinetic_energy": "Ba 80%"}, {"frequency_cm-1": 76, "symmetry": "Bg", "relative_intensity": null, "raman_active": true, "kinetic_energy": "Ba 85%"}, {"frequency_cm-1": 78, "symmetry": "Au (∥ b)", "relative_intensity": 0, "raman_active": false, "kinetic_energy": "Ba 77%"}, {"frequency_cm-1": 81, "symmetry": "Ag", "relative_intensity": null, "raman_active": true, "kinetic_energy": "Ba 84%"}, {"frequency_cm-1": 83, "symmetry": "Au (∥ b)", "relative_intensity": 0, "raman_active": false, "kinetic_energy": "Ba 82%"}, {"frequency_cm-1": 84, "symmetry": "Bg", "relative_intensity": null, "raman_active": true, "kinetic_energy": "Ba 54%, I 37%"}, {"frequency_cm-1": 85, "symmetry": "Bu (⊥ b)", "relative_intensity": 0, "raman_active": false, "kinetic_energy": "Ba 87%"}, {"frequency_cm-1": 85, "symmetry": "Ag", "relative_intensity": null, "raman_active": true, "kinetic_energy": "Ba 93%"}, {"frequency_cm-1": 87, "symmetry": "Bg", "relative_intensity": null, "raman_active": true, "kinetic_energy": "Ba 91%"}, {"frequency_cm-1": 88, "symmetry": "Bu (⊥ b)", "relative_intensity": 1, "raman_active": false, "kinetic_energy": "Ba 69%, I 27%"}, {"frequency_cm-1": 93, "symmetry": "Ag", "relative_intensity": null, "raman_active": true, "kinetic_energy": "Ba 87%"}, {"frequency_cm-1": 93, "symmetry": "Bg", "relative_intensity": null, "raman_active": true, "kinetic_energy": "Ba 83%"}, {"frequency_cm-1": 94, "symmetry": "Au (∥ b)", "relative_intensity": 0, "raman_active": false, "kinetic_energy": "Ba 95%"}, {"frequency_cm-1": 98, "symmetry": "Bu (⊥ b)", "relative_intensity": 0, "raman_active": false, "kinetic_energy": "Ba 94%"}, {"frequency_cm-1": 106, "symmetry": "Bg", "relative_intensity": null, "raman_active": true, "kinetic_energy": "Ba 90%"}, {"frequency_cm-1": 108, "symmetry": "Au (∥ b)", "relative_intensity": 0, "raman_active": false, "kinetic_energy": "Ba 83%"}, {"frequency_cm-1": 119, "symmetry": "Bu (⊥ b)", "relative_intensity": 0, "raman_active": false, "kinetic_energy": "Ba 97%"}, {"frequency_cm-1": 128, "symmetry": "Ag", "relative_intensity": null, "raman_active": true, "kinetic_energy": "Ba 62%, O 33%"}, {"frequency_cm-1": 130, "symmetry": "Au (∥ b)", "relative_intensity": 0, "raman_active": false, "kinetic_energy": "O 57%, Ba 30%"}, {"frequency_cm-1": 136, "symmetry": "Au (∥ b)", "relative_intensity": 0, "raman_active": false, "kinetic_energy": "Ba 86%"}, {"frequency_cm-1": 137, "symmetry": "Ag", "relative_intensity": null, "raman_active": true, "kinetic_energy": "O 51%, Ba 40%"}, {"frequency_cm-1": 140, "symmetry": "Bg", "relative_intensity": null, "raman_active": true, "kinetic_energy": "Ba 65%, O 24%"}, {"frequency_cm-1": 144, "symmetry": "Au (∥ b)", "relative_intensity": 6, "raman_active": false, "kinetic_energy": "O 80%"}, {"frequency_cm-1": 146, "symmetry": "Bu (⊥ b)", "relative_intensity": 17, "raman_active": false, "kinetic_energy": "O 71%"}, {"frequency_cm-1": 146, "symmetry": "Ag", "relative_intensity": null, "raman_active": true, "kinetic_energy": "O 56%, P 22%, Ba 21%", "motion": "shifts PO₄ groups"}, {"frequency_cm-1": 147, "symmetry": "Bg", "relative_intensity": null, "raman_active": true, "kinetic_energy": "Ba 49%, O 39%"}, {"frequency_cm-1": 159, "symmetry": "Bu (⊥ b)", "relative_intensity": 20, "raman_active": false, "kinetic_energy": "O 63%, Ba 19%, P 18%"}, {"frequency_cm-1": 169, "symmetry": "Au (∥ b)", "relative_intensity": 11, "raman_active": false, "kinetic_energy": "O 57%, P 24%, Ba 19%", "motion": "shifts PO₄ groups"}, {"frequency_cm-1": 175, "symmetry": "Ag", "relative_intensity": null, "raman_active": true, "kinetic_energy": "O 73%"}, {"frequency_cm-1": 180, "symmetry": "Bg", "relative_intensity": null, "raman_active": true, "kinetic_energy": "O 76%, P 20%"}, {"frequency_cm-1": 186, "symmetry": "Au (∥ b)", "relative_intensity": 2, "raman_active": false, "kinetic_energy": "O 78%, Ba 16%", "motion": "turns PO₄ groups"}, {"frequency_cm-1": 186, "symmetry": "Ag", "relative_intensity": null, "raman_active": true, "kinetic_energy": "O 82%"}, {"frequency_cm-1": 187, "symmetry": "Bu (⊥ b)", "relative_intensity": 7, "raman_active": false, "kinetic_energy": "O 81%", "motion": "turns PO₄ groups"}, {"frequency_cm-1": 192, "symmetry": "Bg", "relative_intensity": null, "raman_active": true, "kinetic_energy": "O 85%", "motion": "turns PO₄ groups"}, {"frequency_cm-1": 196, "symmetry": "Ag", "relative_intensity": null, "raman_active": true, "kinetic_energy": "O 87%", "motion": "turns PO₄ groups"}, {"frequency_cm-1": 198, "symmetry": "Bu (⊥ b)", "relative_intensity": 8, "raman_active": false, "kinetic_energy": "O 69%, P 22%", "motion": "shifts PO₄ groups"}, {"frequency_cm-1": 204, "symmetry": "Bg", "relative_intensity": null, "raman_active": true, "kinetic_energy": "O 84%", "motion": "turns PO₄ groups"}, {"frequency_cm-1": 212, "symmetry": "Au (∥ b)", "relative_intensity": 7, "raman_active": false, "kinetic_energy": "O 88%", "motion": "turns PO₄ groups"}, {"frequency_cm-1": 213, "symmetry": "Bg", "relative_intensity": null, "raman_active": true, "kinetic_energy": "O 73%, P 20%"}, {"frequency_cm-1": 226, "symmetry": "Au (∥ b)", "relative_intensity": 13, "raman_active": false, "kinetic_energy": "O 85%", "motion": "turns PO₄ groups"}, {"frequency_cm-1": 236, "symmetry": "Bu (⊥ b)", "relative_intensity": 1, "raman_active": false, "kinetic_energy": "O 93%", "motion": "turns PO₄ groups"}, {"frequency_cm-1": 245, "symmetry": "Ag", "relative_intensity": null, "raman_active": true, "kinetic_energy": "O 80%"}, {"frequency_cm-1": 247, "symmetry": "Bg", "relative_intensity": null, "raman_active": true, "kinetic_energy": "O 83%", "motion": "turns PO₄ groups"}, {"frequency_cm-1": 254, "symmetry": "Bu (⊥ b)", "relative_intensity": 3, "raman_active": false, "kinetic_energy": "O 78%, P 17%"}, {"frequency_cm-1": 397, "symmetry": "Bu (⊥ b)", "relative_intensity": 0, "raman_active": false, "kinetic_energy": "O 99%", "motion": "bends PO₄ groups"}, {"frequency_cm-1": 397, "symmetry": "Bg", "relative_intensity": null, "raman_active": true, "kinetic_energy": "O 99%", "motion": "bends PO₄ groups"}, {"frequency_cm-1": 399, "symmetry": "Ag", "relative_intensity": null, "raman_active": true, "kinetic_energy": "O 100%", "motion": "bends PO₄ groups"}, {"frequency_cm-1": 427, "symmetry": "Au (∥ b)", "relative_intensity": 0, "raman_active": false, "kinetic_energy": "O 100%", "motion": "bends PO₄ groups"}, {"frequency_cm-1": 435, "symmetry": "Bg", "relative_intensity": null, "raman_active": true, "kinetic_energy": "O 99%", "motion": "bends PO₄ groups"}, {"frequency_cm-1": 437, "symmetry": "Bu (⊥ b)", "relative_intensity": 0, "raman_active": false, "kinetic_energy": "O 100%", "motion": "bends PO₄ groups"}, {"frequency_cm-1": 458, "symmetry": "Ag", "relative_intensity": null, "raman_active": true, "kinetic_energy": "O 99%", "motion": "bends PO₄ groups"}, {"frequency_cm-1": 461, "symmetry": "Au (∥ b)", "relative_intensity": 0, "raman_active": false, "kinetic_energy": "O 100%", "motion": "bends PO₄ groups"}, {"frequency_cm-1": 538, "symmetry": "Bu (⊥ b)", "relative_intensity": 17, "raman_active": false, "kinetic_energy": "O 76%, P 24%", "motion": "bends PO₄ groups"}, {"frequency_cm-1": 542, "symmetry": "Au (∥ b)", "relative_intensity": 0, "raman_active": false, "kinetic_energy": "O 75%, P 25%", "motion": "bends PO₄ groups"}, {"frequency_cm-1": 551, "symmetry": "Bg", "relative_intensity": null, "raman_active": true, "kinetic_energy": "O 79%, P 21%", "motion": "bends PO₄ groups"}, {"frequency_cm-1": 554, "symmetry": "Ag", "relative_intensity": null, "raman_active": true, "kinetic_energy": "O 79%, P 21%", "motion": "bends PO₄ groups"}, {"frequency_cm-1": 555, "symmetry": "Au (∥ b)", "relative_intensity": 1, "raman_active": false, "kinetic_energy": "O 77%, P 23%", "motion": "bends PO₄ groups"}, {"frequency_cm-1": 560, "symmetry": "Ag", "relative_intensity": null, "raman_active": true, "kinetic_energy": "O 78%, P 22%", "motion": "bends PO₄ groups"}, {"frequency_cm-1": 561, "symmetry": "Bu (⊥ b)", "relative_intensity": 15, "raman_active": false, "kinetic_energy": "O 80%, P 20%", "motion": "bends PO₄ groups"}, {"frequency_cm-1": 570, "symmetry": "Bg", "relative_intensity": null, "raman_active": true, "kinetic_energy": "O 82%, P 18%", "motion": "bends PO₄ groups"}, {"frequency_cm-1": 581, "symmetry": "Ag", "relative_intensity": null, "raman_active": true, "kinetic_energy": "O 75%, P 25%", "motion": "bends PO₄ groups"}, {"frequency_cm-1": 581, "symmetry": "Au (∥ b)", "relative_intensity": 26, "raman_active": false, "kinetic_energy": "O 75%, P 25%", "motion": "bends PO₄ groups"}, {"frequency_cm-1": 596, "symmetry": "Bu (⊥ b)", "relative_intensity": 0, "raman_active": false, "kinetic_energy": "O 83%, P 17%", "motion": "bends PO₄ groups"}, {"frequency_cm-1": 601, "symmetry": "Bg", "relative_intensity": null, "raman_active": true, "kinetic_energy": "O 81%, P 19%", "motion": "bends PO₄ groups"}, {"frequency_cm-1": 922, "symmetry": "Au (∥ b)", "relative_intensity": 0, "raman_active": false, "kinetic_energy": "O 98%", "motion": "stretches P–O symmetrically"}, {"frequency_cm-1": 922, "symmetry": "Bu (⊥ b)", "relative_intensity": 2, "raman_active": false, "kinetic_energy": "O 98%", "motion": "stretches P–O symmetrically"}, {"frequency_cm-1": 922, "symmetry": "Bg", "relative_intensity": null, "raman_active": true, "kinetic_energy": "O 98%", "motion": "stretches P–O symmetrically"}, {"frequency_cm-1": 923, "symmetry": "Ag", "relative_intensity": null, "raman_active": true, "kinetic_energy": "O 98%", "motion": "stretches P–O symmetrically"}, {"frequency_cm-1": 984, "symmetry": "Au (∥ b)", "relative_intensity": 0, "raman_active": false, "kinetic_energy": "O 56%, P 44%", "motion": "stretches P–O antisymmetrically"}, {"frequency_cm-1": 987, "symmetry": "Bu (⊥ b)", "relative_intensity": 95, "raman_active": false, "kinetic_energy": "O 56%, P 44%", "motion": "stretches P–O antisymmetrically"}, {"frequency_cm-1": 987, "symmetry": "Ag", "relative_intensity": null, "raman_active": true, "kinetic_energy": "O 57%, P 43%", "motion": "stretches P–O antisymmetrically"}, {"frequency_cm-1": 990, "symmetry": "Bg", "relative_intensity": null, "raman_active": true, "kinetic_energy": "O 57%, P 43%", "motion": "stretches P–O antisymmetrically"}, {"frequency_cm-1": 1006, "symmetry": "Ag", "relative_intensity": null, "raman_active": true, "kinetic_energy": "O 56%, P 44%", "motion": "stretches P–O antisymmetrically"}, {"frequency_cm-1": 1006, "symmetry": "Au (∥ b)", "relative_intensity": 4, "raman_active": false, "kinetic_energy": "O 58%, P 42%", "motion": "stretches P–O antisymmetrically"}, {"frequency_cm-1": 1018, "symmetry": "Bu (⊥ b)", "relative_intensity": 91, "raman_active": false, "kinetic_energy": "O 57%, P 43%", "motion": "stretches P–O antisymmetrically"}, {"frequency_cm-1": 1036, "symmetry": "Bg", "relative_intensity": null, "raman_active": true, "kinetic_energy": "O 56%, P 44%", "motion": "stretches P–O antisymmetrically"}, {"frequency_cm-1": 1046, "symmetry": "Ag", "relative_intensity": null, "raman_active": true, "kinetic_energy": "O 56%, P 44%", "motion": "stretches P–O antisymmetrically"}, {"frequency_cm-1": 1051, "symmetry": "Au (∥ b)", "relative_intensity": 100, "raman_active": false, "kinetic_energy": "O 56%, P 44%", "motion": "stretches P–O antisymmetrically"}, {"frequency_cm-1": 1059, "symmetry": "Bg", "relative_intensity": null, "raman_active": true, "kinetic_energy": "O 55%, P 45%", "motion": "stretches P–O antisymmetrically"}, {"frequency_cm-1": 1096, "symmetry": "Bu (⊥ b)", "relative_intensity": 0, "raman_active": false, "kinetic_energy": "O 54%, P 46%", "motion": "stretches P–O antisymmetrically"}]}, "structure": {"cell": {"a": 9.455, "b": 9.275, "c": 8.887, "beta": 111.42}, "sites": [["Ba", "4e", 0.1588, 0.1923, 0.0398], ["Ba", "4e", 0.2492, 0.6724, 0.9503], ["P", "4e", 0.0374, 0.5559, 0.2376], ["O", "4e", 0.0654, 0.1023, 0.7064], ["O", "4e", 0.0954, 0.5828, 0.4225], ["O", "4e", 0.1166, 0.6658, 0.1644], ["O", "4e", 0.1368, 0.0843, 0.3326], ["I", "4e", 0.4956, 0.0788, 0.7559]], "relaxed_in": "r²SCAN", "starting_structure": "a calculated one from the Materials Project"}, "ground_state": {"method": "r²SCAN", "program": "dft", "energy_above_hull_meV_per_atom": 0, "magnetic_order": "none"}, "notes_on_the_results": {"notes": ["The second strongest line, at 987 cm⁻¹, is 95% as strong as the strongest, so a small error could make them change places.", "The Born charges, as means over directions and each element's atoms, are 2.67 for Ba, 3.24 for P, −1.85 for O and −1.18 for I. A line's dipole needn't follow from the mean Born charges, since their principal values run from −2.64 to −1.35 for O.", "The remaining notes are on the crystal's structure and ground state.", "The ground state's band edges weren't searched for again with spin–orbit coupling, so its gap with that may be too wide."]}, "run_times": {"this_property": ["r²SCAN DFPT Γ-point phonons, permittivity and Born charges with their ground state (32 atoms, 16 k-points, further k-points of its own for the field's response): 4.2 min on 16 vCPUs (Intel Xeon)."]}}